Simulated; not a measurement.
{"formula": "Cs2UCl7", "space_group": "C2/c", "property": "magnetic ground state among collinear orders", "method": {"name": "r²SCAN+U (U = 1 eV on uranium)", "program": "dft", "known_error": "On oxides and halides of Ce and uranium we have tested it on only two measured magnets, which are too few to give its error."}, "notes": ["The moments are spins alone, and a site's is that within a sphere whose radius is about 0.4 of its atom's shortest bond.", "A label such as Cl1 counts that element's sites, in the structure's order.", "The values with spin–orbit coupling rest on a further run, with no atom moved and the spins started along c. All the others leave it out. A small change in an actinide's spin doesn't show that the coupling matters little.", "The moments on uranium are the spins alone, without the orbital moment, which opposes the spin and is usually as large or larger. The real moments on uranium, and their order, may be quite different, or they may vanish.", "In our tests on UO₂, CeO₂ and CeF₃, the gap in r²SCAN+U was about 1 to 3 eV too narrow (against the measured gaps in Chen and Kaltsoyannis, J. Phys. Chem. C 126, 11426, 2022; Lukens et al., Chemical Science, 2023; and Itoh et al., Journal of Luminescence, 2009).", "With spin–orbit coupling a gap in r²SCAN+U is usually too narrow, so it needn't be nearer the real one than the gap without."], "caution": "Some of these results are doubtful; see the notes after them.", "values": {"magnetic_order": "ferromagnetic", "kind_of_order_is_decided_in_this_method": false, "net_moment_μB_per_formula_unit": 1.0, "magnetisation_T": 0.034, "site_moments_μB": {"U": 1.09, "Cl1": -0.04, "Cl3": -0.04, "Cl4": -0.03}, "with_spin_orbit": {"sizes_of_spin_moments_μB": {"U": 0.99}, "net_spin_moment_μB_per_formula_unit": 0.92}, "without_it_on_the_same_k_points": {"sizes_of_spin_moments_μB": {"U": 1.09}, "net_spin_moment_μB_per_formula_unit": 1.0}, "list_of_orders": [{"order": "spins opposed in none of the U–U pairs at 6.70 Å and all at 7.11 Å", "energy_meV_per_magnetic_atom": -0.1}, {"order": "spins opposed in all of the U–U pairs at 6.70 Å and all at 7.11 Å", "energy_meV_per_magnetic_atom": -0.1}, {"order": "spins opposed in half of the U–U pairs at 6.70 Å and half at 7.11 Å", "energy_meV_per_magnetic_atom": -0.1}, {"order": "spins opposed in all of the U–U pairs at 6.70 Å and none at 7.11 Å", "energy_meV_per_magnetic_atom": 0.0}, {"order": "parallel spins", "energy_meV_per_magnetic_atom": 0}]}, "structure": {"cell": {"a": 18.038, "b": 8.317, "c": 12.442, "beta": 132.43}, "sites": [["Cs", "8f", 0.1502, 0.1653, 0.2335], ["U", "4e", 0, 0.7072, 0.25], ["Cl", "4e", 0, 0.3938, 0.25], ["Cl", "8f", 0.0839, 0.0223, 0.9196], ["Cl", "8f", 0.0925, 0.3001, 0.6616], ["Cl", "8f", 0.1686, 0.3774, 0.0064]], "relaxed_in": "r²SCAN+U (U = 1 eV on uranium)", "starting_structure": "a calculated one from the Alexandria database"}, "ground_state": {"method": "r²SCAN+U", "program": "dft", "energy_above_hull_meV_per_atom": 48}, "notes_on_the_results": {"notes": ["By their coarse meshes of k-points, the list's energies can be several meV off.", "The lowest orders that were compared lie within 1 meV per magnetic atom of each other, so in this method the crystal would order only below about 10 K, if at all, unless other pairs of spins couple more strongly.", "The magnetic order is undecided, since the lowest states are too close to rank with confidence. One of them has opposed spins and no net moment, and the values are for another.", "No state is clearly lower than this one, of those found from ten collinear starts. The list's distances and energies, per U, are from rougher runs with fewer k-points, on the structure relaxed from parallel spins. With the two compared states relaxed and with the full k-points, the lowest of them lies 0.1 meV per U below this state, which is too little to count. The list leaves out further states, from 0.0 up.", "The electrons with a U may settle in several states, and this is the lowest that a search found in this cell."]}}